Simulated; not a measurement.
{"formula": "NaCe4N5", "space_group": "C2/m", "property": "orbital make-up of the electronic states", "method": {"name": "r²SCAN, with Löwdin's projections of the states", "program": "our DFT code", "known_error": "In our tests on 61 crystals, our DFT code and VASP agreed within 0.05 eV on a centre and 1 point on a share nine times in ten, but another choice of orbitals often changes a share by 10 to 60% of itself, and typically moves a centre by 0.1 eV, or by 0.3 for an early metal's d and 0.7 for a metal's p."}, "notes": ["Our DFT code projects the states on free atoms' orbitals, made orthogonal by Löwdin's method, and our own script averages over energy, so counts and shares are approximate.", "A shell's centre is the mean energy of the middle 80% of its filled states, over all its element's atoms, and its marks are the means around their 10% and 90% points. Its count includes its share of the bonds, so a formally empty shell has one too.", "What a shell has below the lowest energy that is counted, as in the 2s bands of N, O and F, is left out, so its count can be short.", "Energies are from the Fermi level, and states are counted down to −12 eV. A shell may have gaps between its marks, so its centre is a mean and needn't be a level. Weight in a distant band can pull a mark far out, and the centre too.", "Densities of states are of both spins, and are converged to about 5%, except beside narrow peaks and in dips. Those at the Fermi level are averaged over about 0.1 eV, so beside a steep edge they take in its tail.", "The rest of the states lies in shells that aren't named, such as most elements' outer s, or in no orbital, as between the atoms. Most metals' empty p shells aren't projected on, so their neighbours' counts and shares take in part of that weight.", "The d shell of Ce is wide enough to take in part of the neighbours' states, so its weight in the filled states and at the Fermi level can be too high.", "These states are calculated without spin–orbit coupling, which would split Ce 4f.", "The remaining notes are on the crystal's structure and ground state.", "r²SCAN leaves the 4f electron of trivalent Ce at the Fermi level, which can make an insulator a metal. A partly filled 4f shell has several states in r²SCAN, and a calculation can end in one that is up to 0.1 eV per atom above the lowest.", "r²SCAN can give a metal moments that are too large, or that the real one lacks, and can choose the wrong order."], "caution": "The crystal's structure or ground state is in some doubt; see the notes after the results.", "values": {"filled_shells": {"Ce 5d": {"electrons_per_atom": 1.6, "centre_eV": -3.06, "lower_mark_eV": -4.0, "upper_mark_eV": -1.8}, "Ce 4f": {"electrons_per_atom": 1.0, "centre_eV": -1.31, "lower_mark_eV": -3.0, "upper_mark_eV": 0.0}, "N 2p": {"electrons_per_atom": 3.9, "centre_eV": -2.74, "lower_mark_eV": -3.8, "upper_mark_eV": -1.8}}, "states_at_the_fermi_level_per_eV_per_atom": 0.93, "mean_states_per_eV_per_atom_in_ranges_from_the_fermi_level": {"−1.5 to 0 eV": 0.14, "−0.3 to 0 eV": 0.6, "0 to 0.3 eV": 0.85, "0 to 1.5 eV": 3.08}, "shares_at_the_fermi_level_percent": {"Ce 4f": 89, "Ce 5d": 9, "N 2p": 1, "the rest": 1}, "states_at_the_fermi_level_per_eV_per_atom_of_its_element": {"Ce 5d": 0.21, "Ce 4f": 2.05, "N 2p": 0.027}}, "structure": {"cell": {"a": 11.921, "b": 3.612, "c": 8.802, "beta": 121.57}, "sites": [["Na", "2a", 0, 0, 0], ["Ce", "4i", 0.2118, 0, 0.805], ["Ce", "4i", 0.4061, 0, 0.6116], ["N", "2c", 0, 0, 0.5], ["N", "4i", 0.2075, 0, 0.3188], ["N", "4i", 0.3765, 0, 0.1174]], "relaxed_in": "r²SCAN", "starting_structure": "a calculated one from the Alexandria database"}, "ground_state": {"method": "r²SCAN", "program": "our DFT code", "energy_above_hull_meV_per_atom": 0, "magnetic_order": "ferromagnetic", "kind_of_order_is_decided_in_this_method": false}, "notes_on_the_results": {"notes": ["Within 1.5 eV of the Fermi level the density of states, per eV and atom and averaged over about 0.1 eV, is highest (6.12) at +0.80 eV. It stays above half of that from +0.58 to +1.43 eV. Unaveraged, it is under 0.002, as in a gap or a very light band, from about −1.38 to −0.53 eV.", "The remaining notes are on the crystal's structure and ground state.", "The magnetic order is undecided, since the lowest states are too close to rank with confidence."]}, "run_times": {"this_property": ["Our DFT code, r²SCAN single point with density of states (10 atoms, 11×11×11 k-mesh, 20×20×20 k-mesh for the density of states, spin-polarised): 11 min on 16 vCPUs (Intel Xeon)."]}}